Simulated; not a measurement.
{"formula": "BaYCuTe2Se", "space_group": "Cmcm", "property": "point defect", "of": {"defect": "N on Te's site"}, "method": {"name": "r²SCAN+rVV10 supercell at one k-point, searched from several starting structures in PBEsol, corrected for its size, and set against HSE06's band edges", "program": "VASP 6.6.1, with our DFT code for the band edges and the permittivity, and pydefect 0.10.1 for the correction", "known_error": "Twenty-four acceptors' levels were 0.26 eV from measured ones on average, and mostly too deep, and localised holes were up to 0.8 eV too deep; formation energies were 0.5 eV off for Schottky and Frenkel pairs, nearly all in halides, and a like calculation of neutral oxygen vacancies was 0.8 eV off."}, "notes": ["Charges from +1 to −1 were calculated, in a supercell of 48 atoms whose images lie 9.8 Å apart. There, at one mean-value k-point, away from Γ, VASP relaxed eight defect structures with PBEsol, and then, with r²SCAN+rVV10, the best at each charge that the defect held. A relaxation stops, often at its first step in the second functional, once it is predicted to gain under 4 meV more in the first or 8 meV in the second, and that gain is counted. One that runs out of steps may have up to 50 meV left. The size correction (after Kumagai and Oba) uses a static permittivity of 13.5 to 15.3 by axis.", "N₂ is taken as no richer than at 1000 K and 1 bar, and all else is at 0 K.", "Only the nearest neighbours are listed, so longer bonds may be left out.", "The remaining notes are on the crystal's structure and ground state.", "r²SCAN+rVV10 puts Cu's and Ag's filled d levels too high, so such a compound's gap is typically 0.6 to 1.1 eV too narrow, and can close.", "With spin–orbit coupling a gap in r²SCAN+rVV10 is usually too narrow, so it needn't be nearer the real one than the gap without."], "caution": "Some of these results are doubtful; see the notes after them.", "structure": {"cell": {"a": 4.327, "b": 14.663, "c": 10.849}, "sites": [["Ba", "4c", 0, 0.2693, 0.25], ["Y", "4a", 0, 0, 0], ["Cu", "4c", 0, 0.5293, 0.25], ["Te", "8f", 0, 0.3595, 0.5609], ["Se", "4c", 0, 0.9383, 0.25]], "relaxed_in": "r²SCAN+rVV10", "starting_structure": "a calculated one from the Open Quantum Materials Database"}, "values": {"host_band_gap_eV": 1.27, "stable_charges": [0, -1], "further_charges_may_be_stable": true, "transition_levels": [{"charges": "0/-1", "above_valence_band_eV": 0.2, "below_conduction_band_eV": 1.07, "kind": "hole localised at the defect"}], "formation_energy_with_fermi_level_at_valence_band_top_eV": {"0": 3.25, "-1": 3.45}, "formation_energy_with_fermi_level_in_mid_gap_eV": 2.81, "growth_for_these_energies": {"favours_the_defect": "most", "chemical_potentials_from_elements_at_0_K_eV": {"N": -1.03, "Te": -0.32}, "in_equilibrium_with": ["elemental Cu", "N₂ gas at 1000 K and 1 bar", "solid BaYCuTe₃ from the Materials Project", "solid BaTe from the Materials Project", "solid BaY₂Se₄ from the Materials Project"]}, "unpaired_electrons": {"0": 1, "-1": 0}, "capture_of_a_carrier": {"charge_before": 0, "captures": "electron", "zero_phonon_line_eV": 1.07, "relaxation_energy_eV": 0.31, "mean_phonon_energy_meV": 33, "huang_rhys_factor": 9.3, "classical_barrier_to_nonradiative_capture_eV": 0.47, "emission_peak_if_radiative_eV": 0.76, "emission_width_at_300_K_eV": 0.32}}, "ground_state": {"method": "r²SCAN+rVV10", "program": "our DFT code", "energy_above_hull_meV_per_atom": 0, "magnetic_order": "none"}, "notes_on_the_results": {"notes": ["Aligned by the mean electrostatic potential, HSE06's valence-band top lies 0.40 eV below r²SCAN+rVV10's, and its conduction-band bottom 0.06 eV above r²SCAN+rVV10's, whose gap is 0.80 eV with the supercell's settings. These values leave out spin–orbit coupling, which narrows the ground state's gap by 0.14 eV. Unless it is said below, a deep level stays put while those edges move, so its depth changes by that edge's shift.", "At the level (0/−1) the hole is localised on a single Cu (one with 1 N, 2 Se and 1 Te neighbours). Its energy is taken from the orbital that it empties, in the distorted cell with that orbital filled, since r²SCAN would spread it out, and moves with the valence-band top from r²SCAN to HSE06. It isn't known whether the defect can turn positive, since no starting structure put a second hole into the first one's distortion.", "At a charge of −1, it has 1 Cu at 1.94 Å and 2 Y at 2.13 Å, where Te had 1 Cu at 2.62 Å, 2 Y at 3.06 Å and 3 Ba at 3.53 to 3.62 Å (of which 3 Ba are now 3.91 to 3.96 Å away), and lies 0.8 Å off the site. At a charge of 0 the defect has the localised hole. 49% of its orbital is on one Cu, with 18% on one N nearby. The Cu's bond to N, of 1.94 Å, shortens by 0.07 Å, its bond to Te, of 2.57 Å, lengthens by 0.01 Å, and its 2 bonds to Se, of 2.74 to 2.76 Å, shorten by between 0.05 and 0.11 Å.", "At a charge of 0 the defect can capture an electron from the conduction-band bottom, which frees 1.07 eV. The atoms then move, by 3.2 amu^½ Å in mass-weighted distance, and give 0.31 eV to phonons, so the emission peaks at 0.76 eV. Of that relaxation, 0.10 eV is the correction for the cell's size, mostly for the ions' polarisation beyond it. The motion and its forces are only those within the cell. By the forces that set off that motion, the phonons' mean energy is 33 meV, and so the Huang–Rhys factor is 9.3. That makes the band 0.24 eV wide at half its height in the cold, and 0.32 eV at 300 K. The two states' parabolas cross 0.47 eV up, which is the classical barrier to capture without light. Any error in HSE06's gap passes into these energies. Stiff modes rule the phonons' mean energy, so the Huang–Rhys factor is a lower bound. In our tests in GaN, this method's emission peaks were 0.15 to 0.9 eV too low."]}, "run_times": {"this_property": ["Our DFT code, r²SCAN single point, 2 runs (12 atoms): 13 s (48 k-points) and 18 s (120 k-points) on 4 vCPUs (AMD EPYC).", "Our DFT code, r²SCAN single point with band energies (12 atoms, 80 k-points, bands at 71 k-points): 13 s on 16 vCPUs (AMD EPYC).", "Our DFT code, r²SCAN single point with band energies (12 atoms, 80 k-points, bands at 15 k-points): 19 s on 4 vCPUs (AMD EPYC).", "Our DFT code, HSE06 single point with band energies (12 atoms, 60 k-points, bands at 2 k-points): 3.5 min on 16 vCPUs (Intel Xeon).", "Our DFT code, HSE06 single point (12 atoms, 60 k-points): 2.0 min on 16 vCPUs (Intel Xeon).", "Our DFT code, r²SCAN single point with band energies (12 atoms, 81 k-points, bands at 4 k-points): 17 s on 4 vCPUs (Intel Xeon).", "Our DFT code, r²SCAN DFPT Γ-point phonons, permittivity and Born charges with their ground state (12 atoms, 80 k-points, 240-point k-mesh for the density and further k-points of its own for the field's response): 2.9 min on 16 vCPUs (Intel Xeon).", "pydefect, finite-size charge corrections, 10 runs: 2 to 3 s each on 4 vCPUs, summing to 27 s.", "Its runs, timed or not, include those on the perfect crystal, and any on an element, but not those behind its hull of competing phases."]}}